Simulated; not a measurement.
{"formula": "AlGeTe", "space_group": "R-3m", "property": "large polarons", "method": {"name": "r²SCAN+rVV10, by Fröhlich's model and Feynman's solution of it, from the band masses, the Born charges and the vibrations at Γ, with the response to a field in r²SCAN", "program": "dft", "known_error": "In our tests on six simple semiconductors and halides, the electrons' coupling lay within 20% of the value that follows from measurements in five (listed by Devreese, arXiv:cond-mat/0004497) and was half of it in CuCl (whose measured phonon we took from memory), and holes, edges of d or f bands and compounds of Pb, Bi or Po weren't tested."}, "notes": ["Spin–orbit coupling is left out. Where an edge is made of the levels of Te, other than s levels, it can change that carrier's mass severalfold, and the other values change with the mass.", "Masses are in electron masses, at the polar phonons' energy from each band edge, and α is the Fröhlich coupling. The model leaves out short-range forces, which can trap a carrier whatever its α.", "Here k is in the reciprocal vectors of the cell that is given.", "The remaining notes are on the crystal's structure and ground state.", "Without spin–orbit coupling, a narrow gap in r²SCAN+rVV10 of a compound of Sb, Te, Hg or Tl can be too wide as well as too narrow."], "caution": "Some of these results are doubtful; see the notes after them.", "values": {"electron_frohlich_coupling": 0.076, "electron_polaron_binding_meV": 2.7, "electron_polaron_mass_m_e": 0.09, "hole_frohlich_coupling": 0.169, "hole_polaron_binding_meV": 6.0, "hole_polaron_mass_m_e": 0.32, "mean_longitudinal_polar_phonon_meV": 35}, "structure": {"cell": {"a": 4.055, "c": 35.526}, "sites": [["Al", "6c", 0, 0, 0.2472], ["Ge", "6c", 0, 0, 0.1782], ["Te", "6c", 0, 0, 0.3839]], "relaxed_in": "r²SCAN+rVV10", "starting_structure": "a calculated one, made by putting other elements into a structure from the Materials Project or the Crystallography Open Database and relaxing it with the learned potential PET-OMat"}, "ground_state": {"method": "r²SCAN+rVV10", "program": "dft", "energy_above_hull_meV_per_atom": 0, "magnetic_order": "none"}, "notes_on_the_results": {"notes": ["ε∞ is 8.97 and ε₀ is 10.2, and 1/ε∞ − 1/ε₀, as a mean over directions, is 0.0126. The longitudinal polar modes that screen most lie between 34 and 49 meV.", "Electrons, at the zone-boundary point k = (0, 0, 1.5): the conductivity mass is 0.088, and α uses ⟨√m⟩² = 0.10. Summed over the polar modes, α is 0.08, and with a mean phonon of 35 meV the length √(ħ/2mω) is 32.5 Å. The polaron is bound by 2.7 meV, and its mass is 0.090. With the band's anisotropy, the coupling is taken to add to the polaron's mass as α = 0.09 would in a round band. By direction and band, the masses run from about 0.064 to 0.37 or more, so one mass stands for them only roughly.", "Holes, at the zone-boundary point k = (0, 0, 1.5): the conductivity mass is 0.31, and α uses ⟨√m⟩² = 0.42. Summed over the polar modes, α is 0.17, and with a mean phonon of 35 meV the length √(ħ/2mω) is 16.0 Å. The polaron is bound by 6.0 meV, and its mass is 0.32. With the band's anisotropy, the coupling is taken to add to the polaron's mass as α = 0.23 would in a round band. By direction and band, the masses run from about 0.12 to 1.0 or more, so one mass stands for them only roughly.", "With so narrow a calculated gap, ε∞ and a light band's mass can be far off, and the polarons' values with them."]}, "run_times": {"this_property": ["r²SCAN+rVV10 finite-difference Γ-point phonons with their ground state (6 atoms, 128 k-points): 16 s on 16 vCPUs (AMD EPYC).", "r²SCAN DFPT permittivity and Born charges with their ground state (6 atoms, 128 k-points, 432-point k-mesh for the density and further k-points of its own for the field's response): 89 s on 4 vCPUs (AMD EPYC 9R45).", "r²SCAN+rVV10 single point with band energies, 3 runs (6 atoms, 128 k-points): from 6 s (bands at 11 k-points) to 11 s (bands at 56 k-points) on 4 vCPUs (AMD EPYC), summing to 24 s.", "Together these used 12 vCPU-minutes."]}}